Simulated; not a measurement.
{"formula": "Sr3Pt2Au2Ge4", "space_group": "Immm", "property": "optical response and colour of a metal", "method": {"name": "r²SCAN", "program": "dft", "known_error": "In our tests on 21 metals, its reflectance near 633 nm missed the measured one by 4 percentage points in the median, but by 19 to 28 in copper, TiN and AuAl₂, and in an earlier test by 38 in VN."}, "notes": ["The spectrum is that of independent particles, without local fields or spin–orbit coupling. The free electrons' damping isn't calculated, but taken as 0.1 eV. The transitions between bands are smeared by 0.1 eV, and their lifetimes, which would smooth peaks and dips, are left out.", "A reflectance is a flat surface's at normal incidence, and the colour is that of its mirror reflection in daylight. They and ε are means over polarisations. The film is free-standing and has that mean ε, and the sunlight is AM1.5G. The sphere is far smaller than the wavelength, and a value for a range is a mean over photon energy. The dip is the lowest clear local minimum from 390 to 750 nm, and its place is only rough.", "The lowest plasmon is taken as the first energy at which ε₁ rises through zero with an ε₂ under 2, or under 5 if that zero is sharp. The strongest peak of energy loss can lie far higher. Over 8 eV ε₁ often grazes zero, so the plasmon can be many eV wide, and another zero could have counted. Its energy hasn't been tested against measurement."], "structure": {"cell": {"a": 4.498, "b": 4.469, "c": 24.913}, "sites": [["Sr", "2a", 0, 0, 0], ["Sr", "4j", 0.5, 0, 0.3512], ["Pt", "4i", 0, 0, 0.2481], ["Au", "4j", 0.5, 0, 0.0991], ["Ge", "4i", 0, 0, 0.4504], ["Ge", "4j", 0.5, 0, 0.2029]], "relaxed_in": "r²SCAN", "starting_structure": "a calculated one from the Open Quantum Materials Database"}, "values": {"unscreened_plasma_energy_of_free_electrons_eV": 3.91, "least_unscreened_plasma_energy_over_polarisations_eV": 2.05, "polarisation_of_plasmon_and_onset": "along a", "lowest_plasmon_eV": 12.82, "interband_onset_eV": null, "reflectance_percent": {"450 nm": 41, "550 nm": 50, "633 nm": 47, "650 nm": 48}, "permittivity_at_633_nm": {"ε1": -4.2, "ε2": 9.9}, "dip_in_reflectance": {"wavelength_nm": 610, "reflectance_percent": 46}, "interband_ε2": {"0.5 eV": 32, "0.75 eV": 24, "1 eV": 24, "1.25 eV": 16, "1.5 eV": 25, "2 eV": 9.6, "3 eV": 7.3, "5 eV": 7.4}, "plasmonic_quality_−ε1/ε2_at_633_nm": 0.42, "colour_CIELAB": {"L*": 75, "a*": -7, "b*": 7, "C*": 9}, "sunlight_absorbed_by_an_opaque_piece_percent": 45, "daylight_through_a_10_nm_film_percent": 41, "width_of_hyperbolic_range_eV": 0.04, "absorption_of_a_small_sphere_in_water_um2_per_um3": {"400 to 700 nm": 24, "700 to 1350 nm": 10}, "mean_interband_ε2_from_800_to_2500_nm": 23}, "ground_state": {"method": "r²SCAN", "program": "dft", "energy_above_hull_meV_per_atom": 15, "magnetic_order": "none"}, "notes_on_the_results": {"notes": ["The free electrons' plasma energy is 3.91 eV (4.6 along a, 4.5 along b and 2.0 along c). The plasmon is given for light polarised along a, where the crystal conducts best. That polarisation's ε₁ first rises through zero at 1.72 eV, but with an ε₂ of 3.9 that is too damped to count as a plasmon. With such a loss a zero counts only if its width is under a fifth of its energy, and this one's width is 0.62 eV. The lowest zero that is sharp, or has little loss, is the plasmon at 12.82 eV.", "Up to 8 eV, the mean ε₂ of the transitions between bands has a local peak of 26 at 1.5 eV. For light polarised along a, the ε₂ of the transitions between bands is already over 1 at 0.3 eV, the lowest energy that is looked at, so no onset is given. A clear window, in which it stays under 1 just above the plasmon, is looked for only where the plasmon lies under 5 eV.", "At 633 nm, by axis, ε is 3.4 + 3.4i along a, −1.9 + 14i along b and −14 + 13i along c. Depending on the polarisation, it reflects 18% along a, 50% along b and 73% along c, a contrast of 55 points.", "Between 0.5 and 5 eV, a small sphere of it in water absorbs with its most prominent peak at 1.43 eV, where its cross-section for each volume is 14 μm² per μm³ and ε is −3.5 + 4.8i for the polarisation that absorbs most. By 5 eV that cross-section has risen further, to 52. The sphere's plasmon needs ε₁ near −3.5 and a small ε₂.", "From 3.75 eV to 6.43 eV, ε₁ is negative for one polarisation and positive for another, and that is the widest of several such stretches. But to count as hyperbolic it has to be larger in size than ε₂ in both, and no such range is 0.05 eV wide. Within that stretch it comes nearest at 4.52 eV, where ε is 2.4 + 6.8i along a, −1.7 + 6.8i along b and 3.4 + 6.4i along c."]}, "run_times": {"this_property": ["r²SCAN single point with independent-particle optics (11 atoms, 240 k-points, 180 bands, k·p interpolation between the k-points): 2.4 min on 4 vCPUs (AMD EPYC)."]}}